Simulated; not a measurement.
{"formula": "RbNaScCl5", "space_group": "C2/c", "property": "electric field gradients and quadrupole couplings", "method": {"name": "r²SCAN+rVV10", "program": "dft", "known_error": "In our tests on 74 crystals, 83 quadrupole couplings of various elements lay typically 10% from the measured ones, and within 25% four times in five, though small ones can be far off."}, "notes": ["The gradients are for atoms at rest. Vzz is the tensor's principal value of largest size. A coupling is the size of eQVzz/h, for the isotope's tabulated quadrupole moment Q (Stone, IAEA, INDC(NDS)-0833, 2021). A site's number counts its element's sites in the structure's order.", "The remaining notes are on the crystal's structure and ground state.", "The gap of a halide in r²SCAN+rVV10 is typically 25 to 35% too narrow, by our tests."], "structure": {"cell": {"a": 8.116, "b": 12.281, "c": 9.444, "beta": 104.97}, "sites": [["Rb", "4e", 0, 0.3441, 0.25], ["Na", "4e", 0, 0.6713, 0.25], ["Sc", "4a", 0, 0, 0], ["Cl", "4e", 0, 0.0716, 0.25], ["Cl", "8f", 0.0992, 0.1836, 0.5867], ["Cl", "8f", 0.1977, 0.444, 0.9663]], "relaxed_in": "r²SCAN+rVV10", "starting_structure": "a calculated one from the Alexandria database"}, "values": {"sites": {"Rb": {"Vzz_1e21_V_per_m2": -3.65, "asymmetry": 0.48, "isotope": "87Rb", "quadrupole_coupling_size_MHz": 11.8, "highest_NQR_line_MHz": 6.1}, "Na": {"Vzz_1e21_V_per_m2": 0.89, "asymmetry": 0.35, "isotope": "23Na", "quadrupole_coupling_size_MHz": 2.24, "highest_NQR_line_MHz": 1.14}, "Sc": {"Vzz_1e21_V_per_m2": 2.31, "asymmetry": 0.33, "isotope": "45Sc", "quadrupole_coupling_size_MHz": 12.3, "highest_NQR_line_MHz": 2.61}, "Cl1": {"Vzz_1e21_V_per_m2": 7.73, "asymmetry": 0.41, "Vzz_axis": "along c", "isotope": "35Cl", "quadrupole_coupling_size_MHz": 15.3, "highest_NQR_line_MHz": 7.84}, "Cl2": {"Vzz_1e21_V_per_m2": 5.77, "asymmetry": 0.31, "Vzz_axis": "towards a neighbouring Sc", "isotope": "35Cl", "quadrupole_coupling_size_MHz": 11.4, "highest_NQR_line_MHz": 5.78}, "Cl3": {"Vzz_1e21_V_per_m2": 5.18, "asymmetry": 0.47, "Vzz_axis": "towards a neighbouring Sc", "isotope": "35Cl", "quadrupole_coupling_size_MHz": 10.2, "highest_NQR_line_MHz": 5.3}}}, "ground_state": {"method": "r²SCAN+rVV10", "program": "dft", "energy_above_hull_meV_per_atom": 58, "magnetic_order": "none"}, "notes_on_the_results": {"notes": ["By Löwdin's projections, Cl1's p orbital along the axis of Vzz holds 1.75 electrons, and the two across it 1.89 each on average; Cl2's p orbital along the axis of Vzz holds 1.81 electrons, and the two across it 1.91 each on average; Cl3's p orbital along the axis of Vzz holds 1.81 electrons, and the two across it 1.91 each on average. These counts move charge from anions to cations, so they compare only between sites with like neighbours, and to about 0.03 electron. In our tests an imbalance of under 0.2 electron followed the gradient poorly."]}, "run_times": {"this_property": ["r²SCAN+rVV10 single point with electric field gradients (16 atoms, 100 k-points): 12 s on 16 vCPUs (Intel Xeon).", "r²SCAN+rVV10 single point (16 atoms, 100 k-points): 7 s on 16 vCPUs (AMD EPYC).", "Together these used 5.1 vCPU-minutes."]}}